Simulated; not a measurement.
{"formula": "FeRuIr4", "space_group": "Pmmm", "property": "magnetic moments under pressure", "method": {"name": "r²SCAN, from cells of slightly less and more volume with the shape and atoms relaxed, at 0 K", "program": "dft", "known_error": "In our tests of r²SCAN on three strongly magnetic metals, the net moment's fall with pressure was within 12% of the measured one in two of them, but three times too small in YFe₂, and in 29 crystals whose d ln m/d ln V was 1 or more, another meta-GGA found no magnetic order in half, and typically differed by a factor of two in the rest."}, "notes": ["The values leave out spin–orbit coupling.", "The remaining notes are on the crystal's structure and ground state.", "r²SCAN puts the magnetic metals Cr, Fe and Co too low in energy beside many of their compounds, so one that has been made can seem unstable, most of all where that element is among its competing phases.", "r²SCAN can give a metal moments that are too large, or that the real one lacks, and can choose the wrong order."], "structure": {"cell": {"a": 2.699, "b": 3.796, "c": 8.07}, "sites": [["Fe", "1a", 0, 0, 0], ["Ru", "1h", 0.5, 0.5, 0.5], ["Ir", "2q", 0, 0, 0.3328], ["Ir", "2t", 0.5, 0.5, 0.1633]], "relaxed_in": "r²SCAN", "starting_structure": "a calculated one from the Alexandria database"}, "values": {"log_moment_slope_with_log_volume": 1.06, "hydrostatic_bulk_modulus_GPa": 321}, "ground_state": {"method": "r²SCAN", "program": "dft", "energy_above_hull_meV_per_atom": 58, "magnetic_order": "ferromagnetic"}, "notes_on_the_results": {"notes": ["With 2% less and more volume (steps of 0.02 in ln V), and the shape and atoms relaxed, in the same magnetic order, the pressure changes by +6.73 and −6.10 GPa, which is a bulk modulus of 321 GPa. Each 1% of volume changes a by 0.33%, b by 0.33% and c by 0.34%.", "The integral of the spin density's size, which is 0.65 μB per atom, changes by −2.16% when squeezed and by +2.07% when stretched, so d ln m/d ln V is 1.06. The net moment changes by −0.057 and +0.055 μB per formula unit."]}, "run_times": {"this_property": ["r²SCAN relaxation in a fixed cell, 8 runs (6 atoms, 1,050 k-points, spin-polarised): from 15 s (1 step) to 23 s (3 steps) on 16 vCPUs (AMD EPYC), summing to 2.6 min."]}}